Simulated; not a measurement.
{"formula": "Rb2(NH3)2C2", "space_group": "C2/m", "property": "spin–orbit splittings at the band edges", "method": {"name": "r²SCAN with spin–orbit coupling", "program": "dft", "known_error": "In our tests on 11 semiconductors with no atom heavier than tellurium, r²SCAN's split-off energies were typically 5% under the measured ones (in Carrier and Wei, arXiv:cond-mat/0403409), while its gaps are usually too narrow, and its spin splittings have had only one test against measurement (Sakano et al., arXiv:1205.3005)."}, "notes": ["The bands, and so the gap, were made self-consistent with spin–orbit coupling, with no atom moved.", "The crystal has an inversion, which with time reversal keeps every level twofold, so no band's spins are split.", "Coordinates of k are in the reciprocal axes of the conventional cell.", "The remaining notes are on the crystal's structure and ground state.", "The gap in r²SCAN is typically 20 to 30% too narrow, by our tests."], "structure": {"cell": {"a": 10.759, "b": 4.92, "c": 11.516, "beta": 99.59}, "sites": [["Rb", "4i", 0.0801, 0, 0.3386], ["Rb", "4i", 0.3107, 0, 0.8998], ["C", "4i", 0.0076, 0, 0.947], ["C", "4i", 0.4507, 0, 0.4621], ["N", "4i", 0.2351, 0, 0.6258], ["N", "4i", 0.3749, 0, 0.1761], ["H", "4i", 0.2993, 0, 0.5688], ["H", "4i", 0.3919, 0, 0.2666], ["H", "8j", 0.0808, 0.3329, 0.8521], ["H", "8j", 0.1786, 0.1674, 0.6033]], "relaxed_in": "r²SCAN", "starting_structure": "a calculated one from the Materials Cloud three-dimensional crystals database, as copied in the data set Massive Atomic Diversity"}, "values": {"r²SCAN_gap_without_the_coupling_eV": 4.26, "r²SCAN_gap_with_the_coupling_eV": 4.26, "valence_top_at": "near k = (0.5, 0.5, −0.08)", "conduction_bottom_at": "zone-boundary point k = (0.5, 0.5, −0.5)", "valence_spin_splitting_meV": 0, "valence_spin_splitting_coefficient_α_eV_Å": 0, "conduction_spin_splitting_meV": 0, "conduction_spin_splitting_coefficient_α_eV_Å": 0}, "ground_state": {"method": "r²SCAN", "program": "dft", "energy_above_hull_meV_per_atom": 188, "magnetic_order": "none"}, "notes_on_the_results": {"notes": ["Without the coupling, neither edge is a threefold level that lies clear of the other bands, so no split-off energy is given."]}, "run_times": {"this_property": ["r²SCAN+SOC single point with band energies (24 atoms, 36 k-points, with a search for the band edges over many further k-points): 18 s on 16 vCPUs (AMD EPYC)."]}}